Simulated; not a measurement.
{"formula": "Tl2AgF8", "space_group": "C2/m", "property": "orbital make-up of the electronic states", "method": {"name": "r²SCAN, with Löwdin's projections of the states", "program": "our DFT code", "known_error": "In our tests on 61 crystals, our DFT code and VASP agreed within 0.05 eV on a centre and 1 point on a share nine times in ten, but another choice of orbitals often changes a share by 10 to 60% of itself, and typically moves a centre by 0.1 eV, or by 0.3 for an early metal's d and 0.7 for a metal's p."}, "notes": ["Our DFT code projects the states on free atoms' orbitals, made orthogonal by Löwdin's method, and our own script averages over energy, so counts and shares are approximate.", "A shell's centre is the mean energy of the middle 80% of its filled states, over all its element's atoms, and its marks are the means around their 10% and 90% points. Its count includes its share of the bonds, so a formally empty shell has one too.", "What a shell has below the lowest energy that is counted, as in the 2s bands of N, O and F, is left out, so its count can be short.", "Energies are from the valence-band top, and states are counted down to −12 eV, or −17 for Tl 6s. A shell may have gaps between its marks, so its centre is a mean and needn't be a level. Weight in a distant band can pull a mark far out, and the centre too.", "The shares of the highest filled and the lowest empty state are means over any states that are degenerate with them. Those within 0.3 eV can differ, since a flatter band nearby can outweigh that state.", "The rest of the states lies in shells that aren't named, such as most elements' outer s, or in no orbital, as between the atoms. Most metals' empty p shells aren't projected on, so their neighbours' counts and shares take in part of that weight.", "These states are calculated without spin–orbit coupling, which would split Tl 6p.", "The remaining notes are on the crystal's structure and ground state.", "r²SCAN can choose the wrong magnetic order, or give one to a crystal that really has none."], "caution": "The crystal's structure or ground state is in some doubt; see the notes after the results.", "structure": {"cell": {"a": 9.355, "b": 6.802, "c": 5.157, "beta": 102.03}, "sites": [["Tl", "4i", 0.3206, 0, 0.5636], ["Ag", "2a", 0, 0, 0], ["F", "4i", 0.124, 0, 0.7217], ["F", "4i", 0.445, 0, 0.2446], ["F", "8j", 0.1681, 0.2002, 0.2685]], "relaxed_in": "r²SCAN", "starting_structure": "a calculated one from the Alexandria database"}, "values": {"filled_shells": {"Tl 6s": {"electrons_per_atom": 0.6, "centre_eV": -5.95, "lower_mark_eV": -6.6, "upper_mark_eV": -4.1}, "Tl 6p": {"electrons_per_atom": 0.5, "centre_eV": -3.8, "lower_mark_eV": -4.8, "upper_mark_eV": -2.4}, "Ag 4d": {"electrons_per_atom": 9.3, "centre_eV": -2.18, "lower_mark_eV": -4.4, "upper_mark_eV": -0.4}, "F 2p": {"electrons_per_atom": 5.6, "centre_eV": -2.89, "lower_mark_eV": -5.1, "upper_mark_eV": -1.6}}, "shares_within_0.3_eV_of_the_valence_band_top_percent": {"Ag 4d": 53, "F 2p": 43, "Tl 6s": 1, "the rest": 3}, "shares_within_0.3_eV_of_the_conduction_band_bottom_percent": {"Ag 4d": 57, "F 2p": 33, "Tl 6s": 4, "Tl 6p": 1, "the rest": 5}, "shares_of_the_highest_filled_state_percent": {"Ag 4d": 54, "F 2p": 43, "the rest": 2}, "shares_of_the_lowest_empty_state_percent": {"Ag 4d": 52, "F 2p": 31, "Tl 6s": 9, "the rest": 8}}, "ground_state": {"method": "r²SCAN", "program": "our DFT code", "energy_above_hull_meV_per_atom": 38, "magnetic_order": "antiferromagnetic"}, "notes_on_the_results": {"notes": ["The remaining notes are on the crystal's structure and ground state.", "Without a U, the gap in r²SCAN of a compound with moments on an open d shell can be several times too narrow."]}, "run_times": {"this_property": ["Our DFT code, r²SCAN single point with density of states (22 atoms, 5×5×5 k-mesh, 10×10×10 k-mesh for the density of states, spin-polarised): 57 s on 16 vCPUs (AMD EPYC)."]}}